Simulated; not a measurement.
{"subject": "Diffusion of one Cu adatom at an A step (with a square microfacet) of Os(0001)", "series": ["Adatoms at an A step (with a square microfacet) of Os(0001), in which the adatom changes", "Cu adatoms at an A step (with a square microfacet) of metals' close-packed faces, in which the substrate's metal changes"], "substrate": "The cell has Os₁₀₈ and one adatom, in 8.19 × 19.40 Å at 90°, and is 24.6 Å high. It was cut from the hcp crystal (a = 2.731 Å in r²SCAN+rVV10, and r²SCAN+rVV10's c/a of 1.578), with close-packed rows along x, and its lowest 54 atoms are held. The slab is the vicinal (1 0 -1 8) face, whose straight steps have no kinks and lie only four or five rows apart. The clean slab was relaxed in each semilocal method, also from one random shake, which found nothing lower by over 0.02 eV. No other reconstruction was tried, whatever the real face does.", "method": {"r²SCAN+rVV10": "Plane-wave PAW in the DFT code, with a cutoff of 570 eV (the middle of a smooth one), 4 × 2 k-points shifted off Γ, Gaussian smearing of 0.15 eV extrapolated to zero, and a dipole correction. Sites and saddles were run without spin, unless a test of each found a lower magnetic state. Each site and saddle is converged to 0.03 eV/Å on DFT's own forces, and each saddle's DFT curvature along its path is negative or nearly zero, unless a doubt says otherwise. Forces had an SCF tolerance of 1e-6 eV an atom, which is looser than the default. Each energy had the default, and the program's search for lower electronic states.", "PBEsol": "Converged in the same way at its own lattice constant (-0.1%), with a cutoff of 420 eV. Its points began at r²SCAN+rVV10's, and it had no search of its own for other sites or paths.", "RPBE": "Converged in the same way at its own lattice constant (+1.2%), with a cutoff of 420 eV. Its points began at r²SCAN+rVV10's, and it had no search of its own for other sites or paths.", "search": "The learned potential PET-MAD-S v1.6.0, corrected to this case's 29 r²SCAN+rVV10 points, proposed the structures. From 18 unlike places it found 8 sites and traced 4 paths between sites, and 3 exchanges with one surface atom, of which DFT followed the lowest if it came within about 0.6 eV of the hops. Every energy here is DFT's, but which sites a saddle joins, and the stability of each point in other directions, rest on that corrected potential. An exchange that DFT didn't follow can still end far below the adatom's lowest site.", "left_out": "The energies have no zero-point or thermal part, and no spin–orbit coupling. The cell is neutral, and the surface has no defects but those named."}, "known_errors": ["Against 5 measured barriers along steps, r²SCAN+rVV10's median error is 35% (0.27 eV), and against 10 measured Ehrlich–Schwoebel barriers it is 0.15 eV (120% of their mean size), with 0.68 eV the worst. PBEsol's are 39% and 136%, and RPBE's 30% and 98%. Always guessing the median measured value would err by 18% and 0.05 eV (44%), so both miss our marks. It was noticed afterwards that one measured descent probably counts from a trap at the step's brink. Counted so, r²SCAN+rVV10's median error falls to 0.10 eV (85%), which still misses. Real steps have kinks, at which descent can be easier. On flat faces, mostly of metals, r²SCAN+rVV10's barriers have a median error of 26% against 87 measurements, which misses our mark of 20%.", "Against 26 measured adsorption energies of metal atoms, nearly all on metals, r²SCAN+rVV10's median error is 26% (0.53 eV; always guessing the measured median gives 15%), and it binds too strongly in 21. That misses our mark of 10%.", "A harder search from other starts, begun on another potential, was made for 7 random cases of this sort (1 slower one had not ended, and may do worse). It changed none of 27 barriers by over 0.03 eV, and 1 more had a value in only one of the searches. Rearranged structures are only met by chance, and it met one over 0.1 eV below the usual search's lowest in none of those cases.", "In 4 random cases at steps, one more layer with a finer k-mesh and more vacuum changed barriers by a mean of 0.02 eV (4% of their mean size) and at most 0.05 eV, and adsorption energies by a mean of 0.01 eV (1% or less of their mean size) and at most 0.01 eV. It changed one case's Ehrlich–Schwoebel barriers by more, from +0.09 to -0.06 eV by a hop, and from -0.07 to -0.16 by exchange. Wider terraces weren't tried. "], "meanings": "An adsorption energy is from the clean slab and the free atom, and is negative where the atom binds. The terrace's hop runs along the step, between the first and second rows behind the edge's own. A barrier for descending counts from the lowest site at the brink, or from the terrace's if the brink has none. An Ehrlich–Schwoebel barrier is the descent's saddle less that of the terrace's hop. In an exchange the adatom takes the place of an atom of the edge, and pushes it out to the step's foot. Exchange on the terrace and along the foot isn't covered, though on some (100) faces it is the terrace's easier move.", "energies_eV": {"barrier for hopping on the terrace": {"r²SCAN+rVV10": 0.164, "PBEsol": 0.164, "RPBE": 0.128}, "barrier for hopping along the step's foot": {"r²SCAN+rVV10": 0.674, "PBEsol": 0.682, "RPBE": 0.559}, "barrier for descending by a hop": {"r²SCAN+rVV10": 0.277, "PBEsol": 0.29, "RPBE": 0.186}, "adsorption energy at the step's foot": {"r²SCAN+rVV10": -4.709, "PBEsol": -4.643, "RPBE": -3.628}}, "agreement_between_methods": ["The barrier for hopping along the step's foot spans 0.123 eV among these 3 methods, or 19% of their mean size.", "The adsorption energy at the step's foot spans 1.081 eV among these 3 methods, or 25% of their mean size."], "rates_per_second": {"about": "At 25, 100, 250 and 400 °C, for crossing one copy of that saddle from the site that its barrier counts from, by transition-state theory with no tunnelling or recrossing. Every method takes r²SCAN+rVV10's prefactors, which treat the adatom alone, on a held slab, as a quantum harmonic oscillator. The prefactors haven't been checked against measurements, and an error of 0.1 eV in a barrier changes a rate 49-fold at 25 °C and 5.6-fold at 400 °C.", "hopping on the terrace": {"prefactor": "2.3e12, 2.3e12, 2.3e12, 2.3e12 (from vibrations of 2.9, 2.9 and 6.0 THz at the site, and 3.6 and 6.1 THz across the saddle)", "note": "The barrier is under 3 kT from 250 °C in RPBE, and from 400 °C in r²SCAN+rVV10 and PBEsol. The motion is then no longer by separate hops, and the rate is only a scale.", "r²SCAN+rVV10": "3.9e9, 1.4e10, 6.1e10, 1.4e11", "PBEsol": "3.9e9, 1.4e10, 6.1e10, 1.4e11", "RPBE": "1.6e10, 4.3e10, 1.3e11, 2.5e11", "fastest_over_slowest": "4.1, 3.1, 2.2, 1.9"}, "hopping along the step's foot": {"prefactor": "6.8e12, 6.7e12, 6.7e12, 6.7e12 (from vibrations of 3.9, 4.0 and 5.8 THz at the site, and 2.1 and 6.4 THz across the saddle)", "r²SCAN+rVV10": "2.7e1, 5.3e3, 2.2e6, 6.0e7", "PBEsol": "2.0e1, 4.1e3, 1.8e6, 5.2e7", "RPBE": "2.4e3, 1.9e5, 2.8e7, 4.4e8", "fastest_over_slowest": "1.2e2, 46, 15, 8.3"}, "descending by a hop": {"prefactor": "2.4e12, 2.4e12, 2.4e12, 2.4e12 (from vibrations of 2.7, 2.7 and 6.2 THz at the site, and 3.2 and 6.1 THz across the saddle)", "r²SCAN+rVV10": "4.9e7, 4.3e8, 5.1e9, 2.0e10", "PBEsol": "3.0e7, 2.9e8, 3.8e9, 1.6e10", "RPBE": "1.7e9, 7.3e9, 3.8e10, 9.5e10", "fastest_over_slowest": "57, 25, 10, 6"}}, "sites_and_saddles_in_r²SCAN+rVV10": {"terrace site": {"nearest_neighbours_A": "3 Os at 2.50", "distance_beyond_the_edge's_row_A": -3.01, "height_over_the_edge's_row_A": 1.93, "most_displaced_atom_of_the_slab": "Os, by 0.05 Å", "adatom's_Bader_charge_e": 0.14, "adatom's_Hirshfeld_moment_muB": 0.01, "cell's_moment_muB": 1.61, "change_in_the_work_function_eV": -0.24, "atoms_around_the_adatom_A": "Cu 0.00 0.00 0.00; Os -1.40 1.22 -1.67; Os 1.41 1.22 -1.67; Os 0.00 -1.19 -2.20; Os 0.00 3.39 -1.22; Os -2.74 -1.14 -2.21; Os 2.74 -1.14 -2.21; Os 0.00 0.87 -3.90"}, "saddle on the terrace": {"energy_over_the_terrace_site_eV": 0.164, "nearest_neighbours_A": "1 Os at 2.44, 1 Os at 2.45", "distance_beyond_the_edge's_row_A": -3.42, "height_over_the_edge's_row_A": 2.0, "most_displaced_atom_of_the_slab": "Os, by 0.06 Å", "adatom's_Bader_charge_e": 0.15, "adatom's_Hirshfeld_moment_muB": 0.0, "cell's_moment_muB": 1.54, "change_in_the_work_function_eV": -0.26, "adatom's_rough_share_of_the_motion_along_the_path": 0.99, "atoms_around_the_adatom_A": "Cu 0.00 0.00 0.00; Os 0.74 -0.76 -2.19; Os -0.69 1.67 -1.65; Os -2.01 -0.72 -2.17; Os 2.07 1.62 -1.65; Os 0.72 3.81 -1.20; Os -0.65 -2.99 -2.71; Os -3.39 1.62 -1.67; Os 0.71 1.30 -3.88; Os 3.46 -0.72 -2.19"}, "site at the brink": {"energy_over_the_terrace_site_eV": -0.009, "nearest_neighbours_A": "1 Os at 2.51, 2 Os at 2.52", "distance_beyond_the_edge's_row_A": -0.67, "height_over_the_edge's_row_A": 1.99, "most_displaced_atom_of_the_slab": "Os, by 0.03 Å", "adatom's_Bader_charge_e": 0.1, "adatom's_Hirshfeld_moment_muB": 0.0, "change_in_the_work_function_eV": -0.26, "atoms_around_the_adatom_A": "Cu 0.00 0.00 0.00; Os -1.38 1.12 -1.78; Os 1.38 1.12 -1.78; Os 0.00 -1.09 -2.27; Os -2.73 -1.06 -2.27; Os 2.73 -1.06 -2.27; Os 0.00 0.92 -3.94"}, "saddle of the descent by a hop": {"energy_over_the_terrace_site_eV": 0.269, "nearest_neighbours_A": "2 Os at 2.45", "distance_beyond_the_edge's_row_A": 0.65, "height_over_the_edge's_row_A": 1.95, "most_displaced_atom_of_the_slab": "Os, by 0.03 Å", "adatom's_Bader_charge_e": 0.07, "adatom's_Hirshfeld_moment_muB": 0.0, "change_in_the_work_function_eV": -0.26, "adatom's_rough_share_of_the_motion_along_the_path": 0.99, "atoms_around_the_adatom_A": "Cu 0.00 0.00 0.00; Os 1.38 -0.21 -2.02; Os -1.38 -0.21 -2.02; Os 0.00 -2.36 -2.52; Os 0.00 -0.36 -4.19; Os 1.37 1.96 -3.66; Os -1.37 1.96 -3.66; Os 2.73 -2.36 -2.53; Os -2.73 -2.36 -2.53"}, "site at the step's foot": {"nearest_neighbours_A": "2 Os at 2.53, 2 Os at 2.63, 1 Os at 2.75", "distance_beyond_the_edge's_row_A": 2.27, "height_over_the_edge's_row_A": -0.01, "most_displaced_atom_of_the_slab": "Os, by 0.03 Å", "adatom's_Bader_charge_e": 0.13, "adatom's_Hirshfeld_moment_muB": 0.0, "change_in_the_work_function_eV": -0.04, "atoms_around_the_adatom_A": "Cu 0.00 0.00 0.00; Os 1.40 -0.05 -2.11; Os -1.40 -0.05 -2.11; Os -1.36 -2.19 -0.48; Os 1.36 -2.19 -0.48; Os 0.00 2.21 -1.63; Os 0.00 -2.39 -2.64; Os 2.74 2.22 -1.66; Os -2.74 2.22 -1.66"}, "saddle along the step's foot": {"energy_over_the_terrace_site_eV": -0.319, "nearest_neighbours_A": "1 Os at 2.38, 1 Os at 2.66", "distance_beyond_the_edge's_row_A": 2.69, "height_over_the_edge's_row_A": 0.07, "most_displaced_atom_of_the_slab": "Os, by 0.07 Å", "adatom's_Bader_charge_e": 0.17, "adatom's_Hirshfeld_moment_muB": 0.0, "change_in_the_work_function_eV": -0.11, "adatom's_rough_share_of_the_motion_along_the_path": 0.99, "atoms_around_the_adatom_A": "Cu 0.00 0.00 0.00; Os 0.00 -0.46 -2.34; Os 0.00 -2.57 -0.66; Os 1.36 1.81 -1.81; Os -1.36 1.81 -1.81; Os 2.73 -0.45 -2.28; Os -2.74 -0.45 -2.28; Os 2.73 -2.60 -0.65; Os -2.73 -2.60 -0.65; Os 1.37 -2.78 -2.81; Os -1.37 -2.78 -2.81"}}, "clean_surface": {"work_function_eV": {"r²SCAN+rVV10": 5.12, "PBEsol": 5.11, "RPBE": 4.85}}, "free_atom": {"moment_muB": {"r²SCAN+rVV10": 1.0, "PBEsol": 1.0, "RPBE": 1.0}}, "run_times": ["r²SCAN+rVV10 relaxation of a bulk metal in the DFT code (2 atoms): 18 s on 8 vCPUs (AMD EPYC).", "r²SCAN+rVV10 relaxation of a clean slab (108 atoms): 120 s on one H100.", "search for sites and paths on the learned potential PET-MAD-S v1.6.0 (109 atoms): 546 s on 8 vCPUs (AMD EPYC).", "r²SCAN+rVV10 single points that steer the search in the DFT code, 3 runs (109 atoms): 28 to 37 s each on one H100.", "search for sites and paths on the learned potential PET-MAD-S v1.6.0, corrected to the DFT points so far, 2 runs (109 atoms): 298 to 396 s each on 8 vCPUs (AMD EPYC, Intel Xeon).", "r²SCAN+rVV10 points that settle a minimum, and its search for lower states, in the DFT code, 3 runs (109 atoms): 102 to 193 s each on one H100.", "r²SCAN+rVV10 points that settle a saddle, and its search for lower states, in the DFT code, 3 runs (109 atoms): 109 to 193 s each on one H100.", "r²SCAN+rVV10 single point of a clean slab, with the search for lower states, in the DFT code (108 atoms): 113 s on one H100.", "r²SCAN+rVV10 states of a free atom in the DFT code (1 atoms): 40 s on 8 vCPUs (AMD EPYC).", "r²SCAN+rVV10 single points for the adatom's vibrations in the DFT code, 6 runs (109 atoms): 35 to 75 s each on one H100.", "PBEsol relaxation of a bulk metal in the DFT code (2 atoms): 9 s on 8 vCPUs (AMD EPYC).", "PBEsol relaxation of a clean slab, 2 runs (108 atoms): 11 to 28 s each on one H100.", "PBEsol single point of a clean slab, with the search for lower states, in the DFT code (108 atoms): 26 s on one H100.", "PBEsol states of a free atom in the DFT code (1 atoms): 11 s on 8 vCPUs (AMD EPYC).", "PBEsol points that settle a minimum, and its search for lower states, in the DFT code, 3 runs (109 atoms): 33 to 40 s each on one H100.", "PBEsol points that settle a saddle, and its search for lower states, in the DFT code, 3 runs (109 atoms): 39 to 63 s each on one H100.", "RPBE relaxation of a bulk metal in the DFT code (2 atoms): 9 s on 8 vCPUs (AMD EPYC).", "RPBE relaxation of a clean slab, 2 runs (108 atoms): 13 to 44 s each on one H100.", "RPBE single point of a clean slab, with the search for lower states, in the DFT code (108 atoms): 28 s on one H100.", "RPBE states of a free atom in the DFT code (1 atoms): 11 s on 8 vCPUs (AMD EPYC).", "RPBE points that settle a minimum, and its search for lower states, in the DFT code, 3 runs (109 atoms): 38 to 47 s each on one H100.", "RPBE points that settle a saddle, and its search for lower states, in the DFT code, 3 runs (109 atoms): 41 to 56 s each on one H100."]}